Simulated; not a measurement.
{"material": "amorphous SiO₂/largely crystalline HfO₂ with an oxide layer of 50% In and 50% Sr", "family": "dipole layers between amorphous silica and largely crystalline hafnia", "design": {"dopant": "Sr", "codopant": "In", "share": 50}, "added_cations_1e14_per_cm2": {"In": 3.63, "Sr": 3.63}, "method": "Learned potentials made this structure. NEP89 quenched the two films, and PET-MAD relaxed them, and then, with every mass set to 25 u, melted the middle of the stack at 5000 K, held it at 3200 K for 4.5 ps, cooled it to 1400 K in 9 ps and then to 100 K, and relaxed it. r²SCAN at 500 eV (PAW, Γ point, dipole correction) then relaxed it for up to 12 steps, towards 0.12 eV/Å. Atoms tagged 0 stayed where the potentials put them, and those tagged 2 moved as one body. The undoped stacks' and crystalline oxides' values were calculated beforehand in the DFT code, with the same PAW files. A threshold shift is the vacuum step of a blank, which is the same stack with a layer of HfO₂, less this stack's.", "check_against_measurements": "This method missed its check: for six elements, differences between mean shifts were 0.32 V off, where 0.25 was allowed and predicting no change gives 0.44. That supports a large change's direction, and not its size. The other quantities are unchecked. No measured shift was compared for In. Measured with Sr alone, in other stacks: the most negative of five caps of unknown dose (Kirsch et al., Applied Physics Letters, 2008), whose shifts were 0.25 to 0.6 V in size (Sivasubramani et al., VLSI Symposium 2007).", "limits": "There is no silicon channel, gate metal or fixed charge, and the layer was put at the interface by hand. The potentials have no explicit long-range electrostatics. PET-MAD's energies favour large dipoles more than r²SCAN's do, so it probably exaggerates differences between layers. The slab's free faces can set its gap. The melt's height is fixed by an assumed volume for each oxide, which the added thickness mostly repeats.", "note": "This is one small glass. Its step scatters from glass to glass by 0.6 to 1.2 V, depending on the layer, so only the mean of many is a prediction. A state's shares are as the DFT code divides it among the atoms, and another division would give other shares.", "zero_of_the_shifts": "The blank only adds HfO₂ to HfO₂, which should shift nothing, yet its vacuum step lies 0.26 ± 0.05 V from that of the stack with no layer, for an unknown cause. So the zero of these shifts is unsure by about that much, and those from the blank were mostly more negative than the measured ones.", "threshold_shift_of_all_cells_V": {"mean": -0.814, "standard_error": 0.07, "cells": 127, "mean_from_the_stack_with_no_layer": -0.549}, "r2SCAN": {"vacuum_step_hafnia_less_silica_eV": -1.944, "slab_gap_eV": 2.266, "highest_filled_state_shares": {"O": 0.93, "Si": 0.07, "Hf": 0.0, "Sr": 0.0, "In": 0.0}, "lowest_empty_state_shares": {"O": 0.55, "Si": 0.02, "Hf": 0.1, "Sr": 0.02, "In": 0.31}, "threshold_shift_V": -0.055, "largest_force_left_eV_per_angstrom": 0.084, "dopants": {"In": {"effective_coordination_number": 4.48, "oxygen_bond_angstrom": 2.11, "share_of_its_oxygens_on_Si": 0.27, "share_of_its_oxygens_on_Hf": 0.73}, "Sr": {"effective_coordination_number": 5.11, "oxygen_bond_angstrom": 2.548, "share_of_its_oxygens_on_Si": 0.53, "share_of_its_oxygens_on_Hf": 0.53}}, "Si_O_Si_bridges": 44, "oxygens_on_one_Si": 8, "O_O_bonds": 0}, "HSE06_on_that_structure": {"vacuum_step_hafnia_less_silica_eV": -2.12, "slab_gap_eV": 3.301}, "structure_from_the_learned_potentials": {"cell_angstrom": [10.5, 10.5, 29.0], "elements": "O O O O Si O O Si O O O Si O O Si O O Si O O O O O O O O O O Si O Si O Si O O Si O Si O O O O Si O Si O O Si O O Si Si Si O O Si O O O O O Si Si O Si Si O Si Si Si O O O O O O O O O O O Hf Hf O Hf Hf O O O O O O O O O O O O O Hf O Hf O Hf O O O Hf O O O O Hf O O O O O Hf O Hf O Hf Hf Hf Hf Hf Hf Hf Hf O O O Hf Hf O O Hf O O O Hf O Hf Sr Sr O Sr In O In O O O Sr O O In O O In O", "tags": "101111010100111100110011010010011000100010010101010101110000000101001001112111112221212111222121222222121211122211112212112111112122122222221112111111111111111111", "positions_angstrom": [[0.713, 1.555, 10.059], [8.316, 8.392, 5.412], [1.506, 1.628, 13.886], [0.0, 8.883, 11.952], [3.548, 2.917, 10.558], [6.503, 5.674, 11.391], [6.318, 6.711, 5.233], [1.404, 2.92, 12.984], [1.421, 1.264, 5.487], [6.45, 0.284, 10.249], [6.534, 1.057, 5.912], [5.37, 5.598, 5.925], [4.072, 1.357, 10.306], [4.373, 5.847, 9.869], [8.953, 8.816, 11.463], [8.565, 4.983, 12.776], [9.181, 1.003, 5.553], [1.27, 0.757, 8.784], [8.068, 9.963, 12.212], [8.646, 1.59, 10.968], [0.269, 9.429, 5.688], [5.67, 9.144, 5.72], [5.048, 9.851, 14.841], [3.057, 7.568, 8.59], [2.613, 5.385, 7.528], [4.26, 5.494, 12.717], [7.86, 4.992, 8.089], [8.038, 2.604, 7.27], [4.917, 5.252, 11.256], [3.978, 0.631, 5.688], [2.709, 4.539, 6.144], [8.962, 5.98, 10.213], [2.768, 8.668, 9.716], [3.137, 3.019, 6.441], [5.168, 0.045, 7.985], [8.206, 8.943, 8.312], [1.598, 9.752, 9.383], [0.126, 0.5, 6.071], [1.202, 4.577, 5.552], [2.591, 0.856, 7.857], [2.759, 3.571, 9.421], [9.595, 8.329, 7.734], [6.825, 8.054, 5.995], [4.199, 9.375, 10.112], [2.78, 1.459, 6.356], [2.395, 9.106, 13.493], [8.992, 4.563, 5.75], [8.071, 5.964, 11.582], [10.44, 6.802, 5.759], [1.29, 4.31, 13.908], [10.389, 5.257, 6.232], [1.469, 8.244, 12.438], [3.793, 6.082, 8.369], [8.301, 7.481, 12.168], [9.53, 3.566, 9.669], [7.348, 0.797, 11.518], [3.939, 5.173, 5.256], [8.042, 10.459, 7.747], [7.034, 8.044, 7.624], [0.086, 0.824, 7.683], [4.993, 6.322, 7.326], [9.786, 8.22, 6.118], [7.77, 4.099, 6.74], [8.502, 8.882, 9.911], [9.235, 4.966, 8.959], [4.975, 0.193, 9.587], [6.305, 4.276, 6.081], [5.329, 0.082, 6.362], [9.993, 2.427, 10.678], [7.97, 1.132, 6.635], [10.423, 5.112, 7.867], [2.312, 7.974, 11.096], [1.244, 6.77, 13.054], [9.683, 1.155, 17.953], [5.691, 6.982, 23.712], [9.81, 6.944, 20.184], [4.364, 3.571, 20.078], [4.724, 2.312, 14.832], [7.086, 10.256, 19.406], [4.482, 7.413, 20.049], [8.454, 1.73, 21.95], [1.734, 8.727, 23.339], [4.32, 10.478, 22.24], [1.712, 7.722, 18.822], [9.568, 3.48, 22.239], [5.995, 4.814, 19.651], [5.732, 5.225, 21.756], [10.168, 5.696, 17.732], [2.906, 0.018, 16.194], [7.114, 5.677, 16.378], [8.133, 6.976, 23.765], [2.881, 10.478, 23.763], [3.205, 5.228, 21.951], [4.847, 5.192, 18.049], [0.44, 6.98, 23.711], [9.943, 3.377, 20.082], [5.691, 3.478, 23.714], [0.484, 8.726, 21.754], [2.882, 3.478, 23.767], [1.733, 5.228, 23.339], [8.133, 10.477, 23.763], [6.986, 8.727, 23.34], [1.642, 10.22, 19.394], [1.734, 1.726, 23.339], [9.405, 8.609, 18.011], [0.482, 5.228, 21.753], [6.496, 0.897, 17.256], [0.137, 8.772, 19.598], [4.448, 10.442, 20.04], [3.204, 1.729, 21.95], [8.456, 8.727, 21.95], [8.453, 5.229, 21.949], [8.608, 6.849, 17.023], [1.648, 2.452, 18.288], [2.772, 4.669, 16.417], [6.906, 3.138, 19.372], [8.132, 3.479, 23.766], [5.732, 1.72, 21.757], [3.38, 8.758, 15.368], [0.481, 1.719, 21.755], [3.243, 3.67, 18.206], [7.041, 6.555, 19.023], [6.984, 1.726, 23.341], [5.569, 6.774, 16.946], [3.344, 8.91, 19.214], [0.152, 5.16, 19.652], [0.388, 1.523, 19.503], [8.258, 10.321, 17.477], [4.319, 3.479, 22.243], [4.766, 0.971, 16.164], [2.882, 6.977, 23.764], [5.732, 8.726, 21.756], [9.69, 10.442, 20.21], [9.57, 10.479, 22.238], [6.985, 5.228, 23.341], [3.204, 8.728, 21.95], [0.441, 3.48, 23.709], [4.32, 6.98, 22.24], [5.692, 10.479, 23.712], [0.441, 10.478, 23.711], [2.756, 2.836, 12.042], [5.838, 1.416, 19.306], [4.143, 8.416, 17.441], [9.57, 6.978, 22.238], [3.834, 0.741, 12.956], [0.653, 0.983, 15.969], [4.371, 1.986, 17.94], [7.386, 8.927, 14.433], [2.945, 5.663, 14.385], [8.844, 10.33, 15.65], [6.504, 8.374, 19.84], [7.035, 8.29, 16.894], [4.603, 6.953, 15.208], [2.022, 5.057, 19.136], [6.266, 3.622, 13.57], [4.973, 3.628, 11.085], [0.068, 3.034, 12.057], [10.174, 5.747, 13.84], [9.301, 6.979, 15.203], [6.444, 1.478, 12.618], [1.71, 6.264, 17.31], [1.963, 7.272, 15.577]]}, "structure_after_r2SCAN": {"cell_angstrom": [10.5, 10.5, 29.0], "elements": "O O O O Si O O Si O O O Si O O Si O O Si O O O O O O O O O O Si O Si O Si O O Si O Si O O O O Si O Si O O Si O O Si Si Si O O Si O O O O O Si Si O Si Si O Si Si Si O O O O O O O O O O O Hf Hf O Hf Hf O O O O O O O O O O O O O Hf O Hf O Hf O O O Hf O O O O Hf O O O O O Hf O Hf O Hf Hf Hf Hf Hf Hf Hf Hf O O O Hf Hf O O Hf O O O Hf O Hf Sr Sr O Sr In O In O O O Sr O O In O O In O", "tags": "101111010100111100110011010010011000100010010101010101110000000101001001112111112221212111222121222222121211122211112212112111112122122222221112111111111111111111", "positions_angstrom": [[0.666, 1.506, 10.065], [8.316, 8.392, 5.412], [1.434, 1.345, 13.683], [-0.068, 8.731, 11.891], [3.499, 2.822, 10.489], [6.459, 5.641, 11.191], [6.318, 6.711, 5.233], [1.352, 2.71, 12.889], [1.421, 1.264, 5.487], [6.403, 0.201, 10.289], [6.534, 1.057, 5.912], [5.37, 5.598, 5.925], [4.017, 1.259, 10.289], [4.248, 5.796, 9.878], [8.88, 8.734, 11.446], [8.431, 4.852, 12.653], [9.181, 1.003, 5.553], [1.27, 0.757, 8.784], [8.035, 9.89, 12.217], [8.599, 1.495, 10.88], [0.269, 9.429, 5.688], [5.67, 9.144, 5.72], [4.911, 9.501, 14.601], [3.089, 7.592, 8.505], [2.613, 5.385, 7.528], [4.31, 5.296, 12.654], [7.86, 4.992, 8.089], [8.038, 2.604, 7.27], [4.915, 5.12, 11.166], [3.978, 0.631, 5.688], [2.709, 4.539, 6.144], [8.992, 5.987, 10.2], [2.752, 8.635, 9.661], [3.137, 3.019, 6.441], [5.168, 0.045, 7.985], [8.206, 8.943, 8.312], [1.605, 9.749, 9.375], [0.126, 0.5, 6.071], [1.202, 4.577, 5.552], [2.591, 0.856, 7.857], [2.661, 3.419, 9.357], [9.595, 8.329, 7.734], [6.825, 8.054, 5.995], [4.181, 9.31, 10.122], [2.78, 1.459, 6.356], [2.246, 8.833, 13.406], [8.992, 4.563, 5.75], [8.006, 5.893, 11.496], [10.44, 6.802, 5.759], [1.237, 4.052, 13.862], [10.389, 5.257, 6.232], [1.369, 8.004, 12.297], [3.793, 6.082, 8.369], [8.189, 7.4, 12.126], [9.49, 3.554, 9.668], [7.327, 0.737, 11.528], [3.939, 5.173, 5.256], [8.042, 10.459, 7.747], [7.034, 8.044, 7.624], [0.086, 0.824, 7.683], [4.993, 6.322, 7.326], [9.786, 8.22, 6.118], [7.77, 4.099, 6.74], [8.445, 8.843, 9.904], [9.235, 4.966, 8.959], [4.957, 0.128, 9.582], [6.305, 4.276, 6.081], [5.329, 0.082, 6.362], [9.921, 2.367, 10.63], [7.97, 1.132, 6.635], [10.423, 5.112, 7.867], [2.256, 7.856, 10.974], [1.148, 6.484, 12.781], [9.589, 0.641, 17.653], [5.51, 6.422, 23.426], [9.649, 6.386, 19.89], [4.209, 3.057, 19.816], [4.592, 1.999, 14.733], [6.916, 9.746, 19.173], [4.307, 6.851, 19.765], [8.272, 1.171, 21.664], [1.552, 8.168, 23.052], [4.139, 9.919, 21.953], [1.55, 7.228, 18.52], [9.386, 2.921, 21.953], [5.85, 4.284, 19.398], [5.551, 4.665, 21.47], [9.982, 5.139, 17.439], [2.791, -0.392, 16.031], [6.948, 5.247, 15.99], [7.952, 6.417, 23.478], [2.7, 9.918, 23.477], [3.024, 4.669, 21.664], [4.761, 4.636, 17.769], [0.259, 6.42, 23.424], [9.772, 2.822, 19.806], [5.51, 2.918, 23.428], [0.302, 8.167, 21.467], [2.7, 2.918, 23.48], [1.552, 4.668, 23.052], [7.951, 9.918, 23.476], [6.804, 8.167, 23.053], [1.481, 9.697, 19.162], [1.553, 1.166, 23.052], [9.266, 8.098, 17.733], [0.301, 4.669, 21.466], [6.376, 0.446, 17.055], [-0.028, 8.231, 19.332], [4.286, 9.903, 19.787], [3.023, 1.17, 21.664], [8.274, 8.168, 21.663], [8.272, 4.67, 21.662], [8.465, 6.372, 16.768], [1.507, 1.977, 18.052], [2.694, 4.26, 16.196], [6.771, 2.62, 19.146], [7.951, 2.92, 23.48], [5.55, 1.16, 21.47], [3.278, 8.384, 15.184], [0.3, 1.16, 21.468], [3.094, 3.197, 17.948], [6.874, 6.022, 18.744], [6.803, 1.167, 23.054], [5.428, 6.292, 16.745], [3.174, 8.39, 18.974], [-0.016, 4.594, 19.364], [0.257, 0.988, 19.222], [8.117, 9.839, 17.27], [4.138, 2.92, 21.956], [4.654, 0.576, 15.97], [2.7, 6.418, 23.478], [5.551, 8.166, 21.47], [9.512, 9.9, 19.911], [9.389, 9.919, 21.951], [6.803, 4.668, 23.054], [3.023, 8.168, 21.663], [0.26, 2.92, 23.422], [4.138, 6.42, 21.953], [5.51, 9.92, 23.426], [0.259, 9.919, 23.424], [2.729, 2.74, 11.992], [5.673, 0.915, 19.094], [4.044, 7.972, 17.238], [9.389, 6.419, 21.951], [3.726, 0.515, 12.802], [0.464, 0.405, 15.614], [4.216, 1.496, 17.751], [7.154, 8.486, 14.232], [2.903, 5.332, 14.207], [8.642, 9.837, 15.43], [6.308, 7.86, 19.535], [6.871, 7.812, 16.73], [4.519, 6.605, 15.012], [1.86, 4.563, 18.885], [6.205, 3.53, 13.721], [4.95, 3.52, 10.918], [-0.018, 2.937, 12.036], [10.144, 5.447, 13.646], [9.22, 6.633, 15.018], [6.464, 1.456, 12.63], [1.509, 5.769, 17.033], [1.866, 6.873, 15.364]]}, "run_times": ["melt and quench of 2 cells with the learned potential PET-MAD, 64 runs (162 atoms): 3,182 to 5,678 s each on 4 vCPUs (AMD EPYC, Intel Xeon).", "r²SCAN relaxation, 128 runs (162 atoms): 132 to 921 s each on 16 vCPUs (AMD EPYC, Intel Xeon).", "HSE06 single point, 4 runs (162 atoms): 503 to 770 s each on 16 vCPUs (AMD EPYC)."]}